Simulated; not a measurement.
{"material": "amorphous Si₈₁Na₁₁B₈ oxide", "family": "silicate glasses and oxynitrides", "design": {"base": "Si", "second": "B", "second_percent": 8, "third": "Na", "third_percent": 11, "fourth": null, "fourth_percent": 0, "nitrogen": 0}, "nominal_atomic_percent": {"B": 2.86, "Na": 3.94, "O": 64.22, "Si": 28.98}, "method": "One cell of this glass, which learned potentials quenched from the melt and DFT then relaxed. One cell's values scatter about the glass's. Springs kept the hot anions from pairing. So fast a quench leaves more disorder than a real glass has, and the composition may really crystallise or unmix. VASP then calculated the cells in r²SCAN+rVV10 at one k-point, without spin. A cell counts as relaxed if no force is over 0.15 eV/Å. A learned potential proposes how the ions follow a strain or a field, and directions in which it slides are pinned. That can leave one cell's modulus a fifth too high. The moduli are Voigt's averages, an upper bound. Neighbours are counted within 1.32 times the cation's usual distance to its three nearest anions, and their means are over the cations. The mean bond length averages each kind of bond's median. The formation energy is from the elements' crystals and molecules, whose runs had their own cutoff and k-meshes, with no correction. The electrons' responses are plain r²SCAN's. The spectrum is of independent electrons on a finer mesh, with the empty bands raised by HSE06's shift. Tauc's line is fitted where α is 30,000 to 200,000 per cm, and no gap is given where it ends well below the cells' lowest transitions. The index is at 633 nm, from ε∞ in a finite field, with that spectrum's dispersion.", "check_against_measurements": {"summary": "Against measurements on dense films and bulk glasses of oxides and oxynitrides, this method's mean error, and its root-mean-square error in a change, were: density 1% low and 5% (45 cases); Young's modulus 18% low and 21% (29 cases); index 1% high and 3% (34 cases); dielectric constant κ 3% low and 37% (76 cases); Tauc gap 13% low and 23% (31 cases, and 1 with no value). Over amorphous materials of all sorts, they were 1% high and 2% for 50 bond lengths, and 1% high and 13% for 53 coordination numbers. No formation energy or thermal conductivity was compared.", "properties": {"density": {"bar": "met", "least_change_taken_as_resolved": "12%"}, "Young's modulus": {"bar": "missed, with an error in a change of 21% (23% among films), against a bar of 11% and 64% for predicting no change", "least_change_taken_as_resolved": "26%"}, "refractive index": {"bar": "missed, with an error in a change of 4.1% among films, against a bar of 3.5% and 19% for predicting no change", "least_change_taken_as_resolved": "7%"}, "dielectric constant κ": {"bar": "missed, with an error in a change of 37% (45% among films), against a bar of 15% and 90% for predicting no change", "least_change_taken_as_resolved": "57%"}, "Tauc gap": {"bar": "missed, with an error in a change of 23%, against a bar of 9% and 39% for predicting no change", "least_change_taken_as_resolved": "26%"}, "mean bond length": {"bar": "missed, with an error in a change of 2.7% among films, against a bar of 2% and 22% for predicting no change", "least_change_taken_as_resolved": "4%"}, "mean coordination number": {"bar": "missed, with an error in a change of 13% (15% among films), against a bar of 10% and 69% for predicting no change", "least_change_taken_as_resolved": "17%"}}}, "atoms_in_the_cell": {"B": 3, "Na": 3, "O": 64, "Si": 29}, "density_g_per_cm3": 2.133, "youngs_modulus_gpa": 48.104, "mean_coordination": 4.0, "mean_bond_length_angstrom": 1.694, "formation_energy_ev_per_atom": -2.891, "static_dielectric_constant": 3.947, "refractive_index": 1.448, "tauc_gap_ev": 7.584, "bulk_modulus_gpa": 29.864, "shear_modulus_gpa": 19.53, "electronic_dielectric_constant": 2.074, "hse06_gap_between_levels_at_gamma_ev": 5.114, "failures": [], "structure_from_the_learned_potential": {"cubic_cell_side_angstrom": 11.503, "positions_angstrom": {"B": [[3.061, 10.829, 4.018], [9.694, 5.815, 6.905], [2.373, 0.518, 8.197]], "Na": [[3.963, 0.313, 10.42], [0.71, 1.825, 4.541], [9.542, 2.041, 1.945]], "O": [[9.601, 1.64, 10.751], [10.842, 10.812, 11.053], [8.122, 3.304, 3.361], [8.841, 5.338, 5.967], [8.635, 0.486, 7.303], [0.33, 3.525, 9.274], [5.489, 4.279, 3.538], [2.315, 1.74, 8.941], [4.14, 9.461, 11.03], [6.155, 5.363, 5.901], [10.769, 5.877, 9.991], [1.376, 0.483, 7.176], [4.517, 8.43, 6.889], [7.142, 5.409, 1.419], [0.636, 7.539, 4.477], [5.649, 7.344, 11.302], [1.984, 3.853, 7.281], [8.983, 3.97, 0.249], [5.686, 6.893, 8.701], [0.622, 9.65, 6.033], [2.244, 6.423, 2.67], [6.658, 9.759, 0.117], [3.243, 10.212, 5.229], [11.189, 8.215, 11.468], [6.491, 3.075, 1.612], [4.047, 3.837, 5.752], [11.289, 0.893, 2.575], [7.537, 7.577, 5.739], [7.548, 5.69, 3.728], [5.998, 0.739, 0.445], [5.149, 4.989, 10.404], [8.638, 10.89, 9.679], [10.714, 10.596, 8.044], [9.236, 3.748, 9.207], [6.659, 10.736, 2.558], [5.491, 9.17, 4.505], [9.818, 8.715, 5.279], [6.506, 2.801, 5.42], [2.049, 5.432, 5.154], [0.642, 5.856, 0.696], [3.235, 7.795, 9.138], [9.622, 7.116, 7.332], [10.643, 5.016, 7.467], [1.862, 11.384, 3.687], [2.796, 4.12, 9.787], [8.227, 0.858, 4.642], [1.039, 10.214, 1.367], [1.607, 9.533, 10.406], [7.611, 5.903, 10.401], [5.067, 8.754, 1.937], [4.084, 10.894, 3.104], [3.568, 5.991, 7.289], [4.505, 2.72, 11.323], [8.541, 11.435, 0.798], [3.312, 7.671, 4.685], [8.39, 9.402, 7.472], [2.633, 7.457, 0.193], [11.252, 9.842, 3.507], [3.228, 11.107, 8.486], [3.172, 4.924, 0.724], [7.107, 2.614, 10.531], [10.761, 0.393, 5.753], [9.233, 2.64, 5.795], [9.513, 6.453, 0.707]], "Si": [[11.349, 8.916, 4.805], [4.149, 8.863, 5.391], [6.048, 2.375, 0.278], [7.514, 6.019, 5.276], [0.543, 11.031, 2.716], [1.853, 3.264, 8.792], [6.051, 6.287, 10.161], [6.979, 11.07, 1.004], [8.693, 2.965, 10.499], [9.089, 10.683, 8.147], [8.296, 5.47, 0.331], [2.188, 6.17, 1.08], [9.27, 1.004, 5.915], [8.825, 8.229, 6.454], [10.639, 4.572, 9.013], [7.943, 2.504, 4.742], [3.875, 4.192, 10.964], [2.92, 4.82, 6.389], [5.38, 8.802, 0.354], [5.369, 9.886, 3.066], [2.05, 6.775, 4.234], [5.513, 4.072, 5.142], [0.4, 9.674, 11.482], [9.433, 0.038, 10.931], [10.929, 6.615, 11.44], [6.935, 4.395, 2.716], [4.26, 7.273, 7.99], [2.883, 8.553, 10.51], [0.191, 10.997, 6.803]]}}, "structure_relaxed_by_dft": {"cubic_cell_side_angstrom": 11.474, "positions_angstrom": {"B": [[3.05, 10.81, 4.008], [9.661, 5.801, 6.888], [2.38, 0.485, 8.192]], "Na": [[3.947, 0.321, 10.407], [0.732, 1.832, 4.527], [9.537, 2.089, 1.923]], "O": [[9.597, 1.649, 10.72], [10.824, 10.791, 11.023], [8.097, 3.305, 3.336], [8.809, 5.328, 5.942], [8.619, 0.501, 7.282], [0.317, 3.483, 9.247], [5.453, 4.27, 3.521], [2.339, 1.724, 8.923], [4.149, 9.453, 11.009], [6.124, 5.347, 5.886], [10.746, 5.851, 9.966], [1.371, 0.481, 7.174], [4.506, 8.419, 6.885], [7.104, 5.406, 1.399], [0.61, 7.513, 4.45], [5.637, 7.318, 11.253], [1.967, 3.837, 7.265], [8.96, 3.96, 0.252], [5.694, 6.858, 8.652], [0.626, 9.614, 6.017], [2.251, 6.409, 2.669], [6.681, 9.714, 0.127], [3.243, 10.221, 5.234], [11.167, 8.194, 11.424], [6.464, 3.073, 1.597], [4.024, 3.812, 5.739], [11.254, 0.91, 2.558], [7.493, 7.565, 5.73], [7.511, 5.682, 3.71], [5.983, 0.722, 0.451], [5.152, 4.959, 10.365], [8.606, 10.879, 9.668], [10.678, 10.558, 8.027], [9.2, 3.743, 9.17], [6.645, 10.71, 2.566], [5.478, 9.147, 4.505], [9.777, 8.698, 5.282], [6.49, 2.79, 5.396], [2.037, 5.425, 5.147], [0.649, 5.837, 0.7], [3.248, 7.756, 9.133], [9.574, 7.099, 7.329], [10.625, 5.006, 7.441], [1.847, 11.364, 3.683], [2.78, 4.114, 9.76], [8.206, 0.849, 4.615], [1.039, 10.183, 1.373], [1.612, 9.516, 10.376], [7.613, 5.888, 10.358], [5.071, 8.713, 1.933], [4.062, 10.847, 3.079], [3.556, 5.971, 7.273], [4.482, 2.695, 11.283], [8.533, 11.426, 0.812], [3.278, 7.683, 4.685], [8.342, 9.387, 7.47], [2.636, 7.454, 0.208], [11.207, 9.83, 3.501], [3.206, 11.022, 8.486], [3.178, 4.91, 0.723], [7.088, 2.595, 10.5], [10.743, 0.382, 5.733], [9.222, 2.638, 5.761], [9.493, 6.442, 0.715]], "Si": [[11.303, 8.893, 4.792], [4.135, 8.862, 5.393], [6.025, 2.355, 0.273], [7.479, 6.012, 5.26], [0.533, 11.015, 2.711], [1.847, 3.239, 8.775], [6.05, 6.26, 10.117], [6.976, 11.033, 1.014], [8.668, 2.961, 10.467], [9.055, 10.667, 8.134], [8.274, 5.464, 0.329], [2.197, 6.158, 1.08], [9.255, 0.999, 5.886], [8.777, 8.216, 6.452], [10.613, 4.551, 8.983], [7.927, 2.496, 4.713], [3.87, 4.176, 10.927], [2.903, 4.803, 6.376], [5.388, 8.771, 0.352], [5.358, 9.851, 3.06], [2.035, 6.769, 4.226], [5.487, 4.055, 5.125], [0.409, 9.651, 11.453], [9.418, 0.05, 10.912], [10.908, 6.595, 11.411], [6.9, 4.392, 2.698], [4.26, 7.249, 7.969], [2.892, 8.542, 10.488], [0.195, 10.959, 6.792]]}}, "run_times": ["melt and quench on the learned potential PET-MAD-S 1.6 (with VASP's single points, to correct its pressure), 6 runs (98 to 102 atoms): 5,815 to 9,547 s each on 4 vCPUs (AMD EPYC).", "r²SCAN+rVV10 relaxation in VASP, 6 runs (98 to 102 atoms): 275 to 2,657 s each on 16 vCPUs (AMD EPYC, Intel Xeon).", "r²SCAN response to a field in VASP, 4 runs (98 to 102 atoms): 1,157 to 1,918 s each on 16 vCPUs (AMD EPYC).", "r²SCAN response to a field in VASP (again, by damped steps, as the Born charges had missed their sum rule), 3 runs (99 to 102 atoms): 965 to 1,435 s each on 16 vCPUs (Intel Xeon).", "r²SCAN+rVV10 force constants in VASP, 4 runs (98 to 102 atoms): 546 to 1,412 s each on 16 vCPUs (AMD EPYC, Intel Xeon).", "r²SCAN+rVV10 elastic constants in VASP, 6 runs (98 to 102 atoms): 1,599 to 2,388 s each on 16 vCPUs (AMD EPYC, Intel Xeon).", "HSE06 levels in VASP, 4 runs (98 to 102 atoms): 125 to 173 s each on 16 vCPUs (AMD EPYC).", "r²SCAN optical spectrum in VASP, 4 runs (98 to 102 atoms): 533 to 931 s each on 16 vCPUs (AMD EPYC)."]}